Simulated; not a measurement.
{"formula": "CaBiSc2O6", "space_group": "R3", "property": "altermagnetism and spin splitting", "method": {"name": "r²SCAN", "program": "dft", "known_error": "Its classing of a given order agreed with a second analysis for all 137 antiferromagnets in our tests, so it is as sure as the calculated order and structure."}, "notes": ["These values belong to the calculated collinear order, which may well not be the real one, and another order would have others.", "The values leave out spin–orbit coupling.", "The remaining notes are on the crystal's structure and ground state.", "r²SCAN can choose the wrong magnetic order, or give one to a crystal that really has none."], "caution": "The crystal's structure or ground state is in some doubt; see the notes after the results.", "values": {"is_altermagnet": false, "largest_spin_moment_within_a_sphere_μB": 0.19}, "structure": {"cell": {"a": 5.605, "c": 14.448}, "sites": [["Ca", "3a", 0, 0, 0], ["Bi", "3a", 0, 0, 0.4902], ["Sc", "3a", 0, 0, 0.2765], ["Sc", "3a", 0, 0, 0.7768], ["O", "9b", 0.017, 0.3915, 0.5414], ["O", "9b", 0.0265, 0.6162, 0.0457]], "relaxed_in": "r²SCAN", "starting_structure": "a calculated one from the Alexandria database"}, "ground_state": {"method": "r²SCAN", "program": "dft", "energy_above_hull_meV_per_atom": 76, "magnetic_order": "antiferromagnetic", "kind_of_order_is_decided_in_this_method": false}, "notes_on_the_results": {"notes": ["In the calculated order, spins are parallel out to 3.72 Å, and opposed in all of the Bi–O1 pairs at 4.46 Å and in all of the O1–O1 pairs at 4.84 Å. An element's sites are numbered as they come in the structure. The real crystal's pattern can be another.", "It isn't an altermagnet, since a translation takes one spin's atoms to the other's, which makes the two spins' bands the same at every k-point. None of the orders that were searched is one.", "The remaining notes are on the crystal's structure and ground state.", "The magnetic order is undecided, since the lowest states are too close to rank with confidence.", "The gap depends on the order: in r²SCAN and on the same k-points, another state, with a net moment of 1.0 μB per formula unit, has a gap that is 0.30 eV narrower.", "Where a spin is spread over several atoms, as here, the gap in r²SCAN was typically about half of HSE06's in our tests.", "By the formula's charges, its Bi has a partly filled s shell, so in the real crystal those ions may split into two valences, and have no moments. In our tests the lowest forms of BaBiO₃, SrBiO₃ and BiO₂ had two Bi sites and no moments."]}}